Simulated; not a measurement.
{"formula": "Na5UTe5", "space_group": "C2/m", "property": "relaxed structure and formation energy", "method": {"name": "r²SCAN+rVV10", "program": "dft", "known_error": "On compounds of Pa to Cm in our tests, with or without rVV10, it missed over 50 measured formation enthalpies by 0.07 to 0.08 eV per atom and 147 volumes by 2.2% on average. Its competing phases and elements may have used any of our builds. Put on one zero, their energies agreed within 0.13 meV per atom in nine of ten, but about one magnetic run in fifty ended in another state."}, "notes": ["A learned potential took the relaxation's first steps, and DFT finished it. No distortion of lower symmetry was looked for, except any that an order of spins or orbitals brings, so the crystal may be unstable against one.", "The values with spin–orbit coupling rest on a further run, with no atom moved and the spins started along c. All the others leave it out. With Pa to Cm we haven't tested the coupling's effect on the formation energy against measurement, and it can differ much between functionals and between programs.", "The hull is built from a list of measured and predicted phases of these elements, in the same method. Most of those were relaxed by a learned potential and then loosely by DFT, which in a few left the potential's cell as it was.", "In our tests the cohesive energies of Th to Cm missed by up to 1 eV per atom.", "A label such as Na1 counts that element's sites, in the structure's order.", "The formation energy is relative to bcc Na, α-U and trigonal Te.", "Our list of phases has no other structure of this formula, so none was compared.", "A partly filled 5f shell has several states in r²SCAN, and a calculation can end in one that is up to 0.1 eV per atom above the lowest, with another gap and another ranking of the magnetic orders.", "The moments on uranium are the spins alone, without the orbital moment, which opposes the spin and is usually as large or larger. The real moments on uranium, and their order, may be quite different, or they may vanish.", "Uranium has no stable isotope, so this crystal is radioactive.", "Its gap is called direct or indirect in the zone of the magnetic cell, which is twice as large as the crystal's primitive cell and folds its bands.", "With moments on an open 5f shell, the gap in r²SCAN+rVV10 was typically one to two thirds of HSE06's in our tests, both without spin–orbit coupling, which may narrow them.", "With spin–orbit coupling a gap in r²SCAN+rVV10 is usually too narrow, so it needn't be nearer the real one than the gap without.", "r²SCAN+rVV10 can choose the wrong magnetic order, or give one to a crystal that really has none."], "caution": "Some of these results are doubtful; see the notes after them.", "values": {"formation_energy_eV_per_atom": -1.005, "energy_above_hull_meV_per_atom": 63, "cohesive_energy_eV_per_atom": 3.2, "band_gap_eV": 0.72, "gap_is_direct": true, "least_direct_gap_eV": 0.72, "density_g_per_cm3": 4.38, "volume_Å3_per_atom": 34.12, "magnetic_order": "antiferromagnetic", "kind_of_order_is_decided_in_this_method": true, "net_moment_μB_per_formula_unit": 0.0, "formation_energy_with_spin_orbit_eV_per_atom": -1.013, "band_gap_with_spin_orbit_eV": 0.56, "dimensions_of_bonding": 3, "is_polar": false, "nearest_neighbours_Å": {"U–Te": 2.97, "Na–Te": 3.01}, "neighbours": {"Na1": "4 Te (2 at 3.01 and 2 at 3.18 Å) [NaTe₄ square, angles 85 to 95°]", "Na2 and Na3": "5 Te at 3.09 to 3.30 Å [NaTe₅ square pyramid]", "U": "6 Te (2 at 2.97, 2 at 3.00 and 2 at 3.06 Å) [UTe₆ octahedron]", "Te1": "2 U at 3.06 Å and 4 Na at 3.30 Å", "Te2 and Te3": "1 U at 2.97 to 3.00 Å and 5 Na at 3.01 to 3.26 Å"}, "lowest_mixture_of_other_formulas": [{"formula": "Na2UTe3", "space_group": "C2/m", "share_of_atoms": 0.545, "formation_energy_eV_per_atom": -1.124, "structure_is_by_analogy": true}, {"formula": "Na2Te", "space_group": "Fm-3m", "share_of_atoms": 0.382, "formation_energy_eV_per_atom": -1.104, "structure_is_from": "the Materials Project"}, {"formula": "NaTe3", "space_group": "P-3c1", "share_of_atoms": 0.073, "formation_energy_eV_per_atom": -0.471, "structure_is_from": "the Materials Project"}], "energy_above_that_mixture_meV_per_atom": 63}, "structure": {"cell": {"a": 14.683, "b": 6.114, "c": 8.807, "beta": 108.3}, "sites": [["Na", "2a", 0, 0, 0], ["Na", "4i", 0.3105, 0, 0.1759], ["Na", "4i", 0.3171, 0, 0.642], ["U", "2c", 0, 0, 0.5], ["Te", "2d", 0, 0.5, 0.5], ["Te", "4i", 0.1456, 0, 0.3293], ["Te", "4i", 0.1554, 0, 0.8176]], "relaxed_in": "r²SCAN+rVV10", "before_relaxation": {"source": "a calculated one from the Alexandria database", "space_group": "C2/m", "cell": {"a": 14.998, "b": 6.127, "c": 8.915, "beta": 108.15}, "sites": [["Na", "2a", 0, 0, 0], ["Na", "4i", 0.3065, 0, 0.1763], ["Na", "4i", 0.3138, 0, 0.6371], ["U", "2c", 0, 0, 0.5], ["Te", "2d", 0, 0.5, 0.5], ["Te", "4i", 0.1424, 0, 0.3285], ["Te", "4i", 0.1528, 0, 0.8136]]}}, "notes_on_the_results": {"notes": ["Through its 4 Te, Na1 shares edges with 2 Na and 2 U, and corners with 12 Na (Na–Te–Na 97 to 178°). Through its 5 Te, Na2 shares edges with 6 Na and 2 U, and corners with 7 Na (Na–Te–Na 94 to 180°) and 2 U. Through its 5 Te, Na3 shares edges with 5 Na and 3 U, and corners with 9 Na (Na–Te–Na 94 to 180°). Through its 6 Te, U shares edges with 12 Na, and corners with 4 Na and 2 U (U–Te–U 180°).", "Spin–orbit coupling changes the gap by at most a third, and on average narrows the direct gaps by under a third of the least one, so the bands are taken not to be inverted by it. Its band edges weren't searched for again with spin–orbit coupling, so its gap with that may be too wide."]}, "run_times": {"relaxation_and_ground_state": ["The learned potential PET-OMat, first guess at the structure, which DFT may not use (11 atoms): 11 s on 4 vCPUs (AMD EPYC).", "r²SCAN+rVV10 single point, 2 runs (11 atoms): 22 s (50 k-points, light settings) and 40 s (30 k-points, spin-polarised) on 4 vCPUs (Intel Xeon).", "r²SCAN+rVV10 single point, 13 runs (spin-polarised): from 7 s (11 atoms, 60 k-points, light settings) to 62 s (22 atoms, 32 k-points, light settings) on 16 vCPUs (Intel Xeon), summing to 5.3 min.", "r²SCAN+rVV10 relaxation (11 atoms, 50 k-points, spin-polarised, 8 steps): 2.8 min on 16 vCPUs (Intel Xeon).", "r²SCAN+rVV10 single point with band energies, 4 runs (22 atoms, spin-polarised): from 55 s (60 k-points, bands at 15 k-points) to 2.8 min (60 k-points, bands at 144 k-points) on 16 vCPUs (Intel Xeon), summing to 6.8 min.", "r²SCAN+rVV10+SOC single point with band energies (22 atoms, 24 k-points, bands at 10 k-points): 3.0 min on 16 vCPUs (Intel Xeon).", "Together these used 4.9 vCPU-hours."]}}